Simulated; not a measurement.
{"what": "The passage of one Mn atom through monolayer h-BN with no defect, at 4% biaxial tension.", "series": ["Metals through monolayer h-BN with no defect, at 4% biaxial tension (the metal changes)", "Mn through monolayer h-BN with no defect, under biaxial tension (the strain changes)"], "method": "Plane-wave PAW DFT in our DFT code, with a smooth cutoff about 510 eV, Gaussian smearing of 0.01 eV, a dipole correction and a search for lower electronic states at each minimum and top. Structures, and every value that names no other method, are from r²SCAN+rVV10 on Γ alone, at its own lattice constant. The values of HSE06+rVV10, rev-vdW-DF2, RPBE are single points at those structures, and not their own minima or saddles. HSE06's rVV10 has our DFT code's own fitted damping. RPBE has no dispersion. The periodic cell is neutral, with one guest, and the sheet free-standing, with no substrate, metal film or field. Energies are static, with no zero-point or thermal terms, and with collinear spin and no spin–orbit coupling.", "search": "The learned potential PET-MAD-S 1.6 proposed the structures: it dropped the atom on up to ten spots of each face (or of one, where they're alike) and put it at 16 random places in the sheet, all within 2.3 Å of the cell's middle, and relaxed 8 ways through, of which 2 had their minima relaxed in DFT. The minima and tops given here were then relaxed in r²SCAN+rVV10, with every atom free and the cell fixed, the tops by a climbing elastic band. The atom was also dropped on any of the usual sites that those lacked in r²SCAN+rVV10 itself. The path is the lowest over all those hops, which may be joined through copies by symmetry. Hops that looked far lower than the highest weren't climbed. No path was tried on which the atom stays behind in place of one of the sheet's, so a lower route may exist.", "lab_check": "The barriers are unchecked, as we found no measured one for a metal's passage through a known opening. Against related measurements, mostly on supported sheets or bulk crystals, r²SCAN+rVV10 missed two of our marks. Taking a top under the free atom's energy plus 0.3 eV as passable, it gave 4 of 5 reported outcomes (3 of them inferred with DFT's help), but not the only one that was blocked, Au at bilayer silica. For K on graphene it gave a binding 46% (0.46 eV) stronger, and a height just over 7% lower, than those on graphite, against marks of 25% and 7%. It met our marks on 6 bond lengths in graphene's holes (1.2% off on average; 4 are EXAFS fits of N-doped carbon powders) and on adatoms' sites and magnetism (5 of 6 right, but not Co's site).", "known_errors": "The search can miss a lower path or minimum. A second one, with other random starts and twice the effort, moved 5 of 58 random cases' barriers by over 0.1 eV: one down by 0.4 eV (53%), and four up by 8 to 14%. Another learned potential led DFT to a barrier over 0.1 eV lower in 2 of 27 (by 4 to 5%), and to such a deeper minimum in 1 of 28 (by 7% of its binding). Cells about twice as large moved 10 barriers by 0.05 eV on average (1.5% of their mean, but 45% of the smallest), and their binding energies by up to 7%, though the cases that depend most on the k-mesh weren't among them. In 4 cases VASP, on the same structures, differed by up to 0.02 eV in the barrier (at most 8%) and up to 0.13 eV in the binding energy (29% of that one).", "definitions": "A minimum counts if the guest has pulled none of the sheet's atoms from its place, or else only where no other was found. A landing is the lowest such one that an atom dropped from that side relaxed into, which can lie within the sheet, or at which the proposed paths stopped at over 0.5 Å from the middle on that side, if the way from there has the same top. A barrier is the path's top over that landing, so it leaves out the energy to get away again afterwards. The binding energy is the free atom's and the empty sheet's, less that of the deepest minimum that counts, which needn't lie on the path. A height is over the sheet's middle plane, as that lies about the atom. The solid metal is Mn started in its antiferromagnetic γ form, which in r²SCAN+rVV10 slides to bcc.", "empty_sheet": {"cell": "B36N36", "unstrained_lattice_constant_A": 2.499, "faces_are_alike": true, "widest_straight_channel_radius_to_the_nuclei_A": 1.5, "buckling_A": 0.0, "cell_moment_muB": {"r²SCAN+rVV10": 0.0, "HSE06+rVV10": 0.0, "rev-vdW-DF2": 0.0, "RPBE": 0.0}, "highest_filled_and_lowest_empty_level_from_the_upper_vacuum_eV": {"r²SCAN+rVV10": [-6.19, -1.14], "HSE06+rVV10": [-6.73, -1.08]}}, "free_atom_moment_muB": {"r²SCAN+rVV10": 5.0, "HSE06+rVV10": 5.0, "rev-vdW-DF2": 5.0, "RPBE": 5.0}, "outcome": "In r²SCAN+rVV10 the cell's moment is 5 μB at the upper landing and 3 at the top, so the barrier assumes that the spin changes freely on the way.", "energies": {"barrier_from_above_eV": {"r²SCAN+rVV10": 4.76, "HSE06+rVV10": 5.52, "rev-vdW-DF2": 4.5, "RPBE": 4.95}, "binding_energy_eV": {"r²SCAN+rVV10": 0.16, "HSE06+rVV10": 0.17, "rev-vdW-DF2": 0.16, "RPBE": -0.08}, "top_over_the_free_atom_eV": {"r²SCAN+rVV10": 4.6, "HSE06+rVV10": 5.35, "rev-vdW-DF2": 4.34, "RPBE": 5.03}, "deepest_minimum_over_the_solid_metal_eV": {"r²SCAN+rVV10": 3.29}, "top_over_the_solid_metal_eV": {"r²SCAN+rVV10": 8.06}}, "agreement": {"barrier_from_above": "The 4 functionals span 1.02 eV (21% of r²SCAN+rVV10's value), and agree on the sign.", "binding_energy": "The 4 functionals span 0.25 eV (156% of r²SCAN+rVV10's value), and differ in sign.", "top_over_the_free_atom": "The 4 functionals span 1.01 eV (22% of r²SCAN+rVV10's value), and agree on the sign."}, "rates": {"about": "log₁₀ of the passages a second of an atom at the upper landing, by Arrhenius's law with an assumed, and not calculated, attempt frequency of 10¹³ per second. It leaves out getting away on the far side, and the atom's leaving by easier ways.", "at_100_C": {"r²SCAN+rVV10": -51.3, "HSE06+rVV10": -61.6, "rev-vdW-DF2": -47.8, "RPBE": -53.9, "spread_in_decades": 13.8}, "at_400_C": {"r²SCAN+rVV10": -22.6, "HSE06+rVV10": -28.3, "rev-vdW-DF2": -20.7, "RPBE": -24.1, "spread_in_decades": 7.6}}, "landing_from_above": {"height_A": 3.43, "nearest_neighbours_A": {"N": [3.44], "B": [3.69, 3.75, 3.8]}, "guest_hirshfeld_moment_muB": 5.01, "guest_bader_charge_e": 0.05, "largest_move_of_a_sheet_atom_A": 0.02, "cell_moment_muB": {"r²SCAN+rVV10": 5.0, "HSE06+rVV10": 5.0, "rev-vdW-DF2": 5.0, "RPBE": 5.0}, "highest_filled_and_lowest_empty_level_from_the_upper_vacuum_eV": {"r²SCAN+rVV10": [-4.44, -2.68], "HSE06+rVV10": [-4.62, -1.52]}}, "top_of_the_path": {"height_A": -0.11, "nearest_neighbours_A": {"N": [1.85, 1.95, 2.21], "B": [1.9, 1.93, 2.25]}, "guest_hirshfeld_moment_muB": 3.14, "guest_bader_charge_e": 0.94, "sheet_bonds_opened": ["B–N from 1.50 to 2.99 Å", "B–N from 1.50 to 2.74 Å"], "largest_move_of_a_sheet_atom_A": 1.37, "cell_moment_muB": {"r²SCAN+rVV10": 3.0, "HSE06+rVV10": 3.0, "rev-vdW-DF2": 3.0, "RPBE": 3.0}, "highest_filled_and_lowest_empty_level_from_the_upper_vacuum_eV": {"r²SCAN+rVV10": [-4.62, -2.8], "HSE06+rVV10": [-5.16, -2.18]}, "energy_of_bending_the_sheet_alone_eV": 9.04}, "path": {"about": "From above to below, in r²SCAN+rVV10. Energies count from the landing from above, and the images' include the smearing's entropy.", "steps": [{"minimum_eV": 0.0, "height_A": 3.43, "nearest_neighbours_A": {"N": [3.44], "B": [3.69, 3.75, 3.8]}}, {"hop": "not climbed, as it looked far lower than the highest"}, {"minimum_eV": 0.21, "height_A": 2.11, "nearest_neighbours_A": {"B": [2.17]}}, {"hop": "climbed", "top_eV": 4.76, "images_height_A": [2.11, 1.7, 1.16, 0.8, -0.11, -0.9, -1.57, -1.94, -2.11], "images_eV": [0.21, 1.41, 3.88, 3.94, 4.76, 4.41, 2.45, 0.49, 0.21], "images_cell_moment_muB": [5.0, 5.0, 3.0, 3.0, 3.0, 3.0, 5.0, 5.0, 5.0]}, {"minimum_eV": 0.21, "height_A": -2.11, "nearest_neighbours_A": {"B": [2.17]}}, {"hop": "not climbed, as it looked far lower than the highest"}, {"minimum_eV": 0.0, "height_A": -3.43, "nearest_neighbours_A": {"N": [3.44], "B": [3.69, 3.75, 3.8]}}], "higher_paths_tops_eV": [5.44]}, "structures": {"about": "Cartesian positions in Å, from r²SCAN+rVV10, of the guest and of 24 of the sheet's atoms about its way.", "cell": [[15.596, 0.0, 0.0], [-7.798, 13.507, 0.0], [0.0, 0.0, 14.0]], "empty": ["B 0.00 1.50 0.00", "N 1.30 0.75 0.00", "B -1.30 3.75 0.00", "N 0.00 3.00 0.00", "B 2.60 -3.00 0.00", "B 1.30 -0.75 0.00", "N 2.60 -1.50 0.00", "B 2.60 1.50 0.00", "N 3.90 0.75 0.00", "B 1.30 3.75 0.00", "N 2.60 3.00 0.00", "B 3.90 -0.75 0.00", "N -3.90 0.75 0.00", "B -2.60 -3.00 0.00", "N -1.30 -3.75 0.00", "B -3.90 -0.75 0.00", "N -2.60 -1.50 0.00", "B -2.60 1.50 0.00", "N -1.30 0.75 0.00", "N -2.60 3.00 0.00", "B 0.00 -3.00 0.00", "N 1.30 -3.75 0.00", "B -1.30 -0.75 0.00", "N 0.00 -1.50 0.00"], "landing_from_above": ["Mn 0.07 -1.64 3.42", "B 0.00 1.50 0.00", "N 1.30 0.75 -0.01", "B -1.30 3.75 0.00", "N 0.00 3.00 0.00", "B 2.60 -3.00 0.00", "B 1.30 -0.75 -0.01", "N 2.60 -1.50 -0.01", "B 2.60 1.50 0.00", "N 3.90 0.75 0.00", "B 1.30 3.75 0.00", "N 2.60 3.00 0.00", "B 3.90 -0.75 0.00", "N -3.90 0.75 0.00", "B -2.60 -3.00 0.00", "N -1.30 -3.75 -0.01", "B -3.90 -0.75 0.00", "N -2.60 -1.50 0.00", "B -2.60 1.50 0.00", "N -1.30 0.75 0.00", "N -2.60 3.00 0.00", "B 0.00 -3.00 -0.01", "N 1.30 -3.75 -0.01", "B -1.30 -0.75 -0.01", "N 0.00 -1.50 -0.02"], "top_of_the_path": ["Mn 0.34 -0.44 0.09", "B -0.01 1.74 -0.32", "N 1.25 1.08 -0.45", "B -1.34 3.85 -0.12", "N -0.05 3.17 -0.17", "B 2.71 -3.18 0.23", "B 1.57 -1.42 1.15", "N 2.81 -1.73 0.56", "B 2.56 1.60 -0.16", "N 3.85 0.74 0.03", "B 1.30 3.85 -0.12", "N 2.60 3.10 -0.09", "B 3.93 -0.79 0.19", "N -3.96 0.80 -0.10", "B -2.58 -2.99 0.06", "N -1.28 -3.78 0.15", "B -3.99 -0.71 -0.07", "N -2.70 -1.46 -0.05", "B -2.69 1.60 -0.15", "N -1.40 0.89 -0.25", "N -2.65 3.08 -0.12", "B 0.10 -3.23 0.50", "N 1.39 -3.91 0.17", "B -1.58 -0.59 -0.12", "N 0.33 -2.03 1.22"]}, "run_times": ["relaxation with r²SCAN+rVV10 in our DFT code (2 atoms): 4 s on 8 vCPUs (AMD EPYC).", "starting structures, relaxed by the learned potential PET-MAD-S 1.6 (72 atoms): 56 s on 4 vCPUs (AMD EPYC).", "r²SCAN+rVV10 relaxations in our DFT code, with searches for lower electronic states, 7 runs (72 to 73 atoms): 21 to 448 s each on 16 vCPUs (AMD EPYC, Intel Xeon).", "a search for resting places and paths, by the learned potential PET-MAD-S 1.6 (73 atoms): 737 s on 8 vCPUs (AMD EPYC).", "r²SCAN+rVV10 climbing elastic band in our DFT code, with a search for lower electronic states at its top, 2 runs (73 atoms): 801 to 902 s each on 16 vCPUs (AMD EPYC).", "single points in our DFT code, with searches for lower electronic states, by r²SCAN+rVV10, rev-vdW-DF2, RPBE, 4 runs (1 to 73 atoms): 57 to 197 s each on 16 vCPUs (AMD EPYC, Intel Xeon).", "HSE06+rVV10 single point in our DFT code, started from r²SCAN+rVV10's, with searches for lower electronic states, 2 runs (73 atoms): 20 to 24 s each on one H100.", "single points in our DFT code, with searches for lower electronic states, by r²SCAN+rVV10 (72 atoms): 59 s on 16 vCPUs (Intel Xeon).", "HSE06+rVV10 single point in our DFT code, started from r²SCAN+rVV10's, with searches for lower electronic states, 2 runs (1 to 72 atoms): 12 to 23 s each on one H200.", "r²SCAN+rVV10 relaxation of the solid metal in our DFT code (2 atoms): 24 s on 8 vCPUs (AMD EPYC)."]}